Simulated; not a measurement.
{"formula": "Pd2AgBi", "space_group": "P4/mmm", "property": "Bader charges", "method": {"name": "r²SCAN, with Bader's analysis of the density", "program": "our DFT code", "known_error": "In our tests on over 100 crystals, our DFT code's and VASP's mean charges of an element differed by 0.01 e in the median, and by about 0.3 e at most, in perchlorates, where our DFT code's match a calculation with all the electrons."}, "notes": ["A Bader charge is not an oxidation state: in a salt it's usually smaller, and in an alloy it also counts how the atoms share the space.", "Our own script averages the atoms' charges, and gives any maximum of the density on a bond between two like atoms of a non-metal or metalloid to those atoms.", "Electrons between the atoms, as in an electride, count as an atom's unless the density has a maximum there.", "The values leave out spin–orbit coupling."], "caution": "The crystal's structure or ground state is in some doubt; see the notes after the results.", "values": {"mean_charges_e": {"Pd": -0.28, "Ag": 0.06, "Bi": 0.51}, "mean_basin_volumes_Å3": {"Pd": 17.9, "Ag": 17.0, "Bi": 20.5}}, "structure": {"cell": {"a": 3.479, "c": 6.069}, "sites": [["Pd", "2g", 0, 0, 0.2395], ["Ag", "1c", 0.5, 0.5, 0], ["Bi", "1d", 0.5, 0.5, 0.5]], "relaxed_in": "r²SCAN", "starting_structure": "a calculated one from the Alexandria database"}, "ground_state": {"method": "r²SCAN", "program": "our DFT code", "energy_above_hull_meV_per_atom": 71, "magnetic_order": "none"}, "notes_on_the_results": {"notes": ["The remaining notes are on the crystal's structure and ground state.", "Another structure of this formula, one from the Materials Project in space group Fm-3m, lies 55 meV per atom below the crystal."]}, "run_times": {"this_property": ["Our DFT code, r²SCAN single point with Bader charges (4 atoms, 2,800 k-points): 28 s on 4 vCPUs (Intel Xeon)."]}}